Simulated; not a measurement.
{"formula": "AgBi2US6", "space_group": "R3", "property": "magnetic ordering temperature, exchange couplings and magnons", "method": {"name": "r²SCAN+rVV10 fit to collinear orders' energies, with a classical Monte Carlo", "program": "The DFT code and UppASD 6.0.2", "known_error": "Our tests had too few crystals with such spins to give its error."}, "notes": ["The couplings are from the energies of collinear orders, with the relaxed crystal held. 10 runs were made, in cells of up to 40 atoms. The k-meshes have 12 to 25 points.", "The Curie–Weiss temperature is much rougher than an ordering temperature, and can have the wrong sign where couplings compete.", "With the same couplings, quantum spins S would have mean-field and Curie–Weiss temperatures (S + 1)/S times as large as these classical ones.", "The remaining notes are on the crystal's structure and ground state.", "A partly filled 5f shell has several states in r²SCAN, and a calculation can end in one that is up to 0.1 eV per atom above the lowest, with another gap and another ranking of the magnetic orders.", "The ground state's moments on uranium are the spins alone, without the orbital moments that spin–orbit coupling brings. The real moments on uranium, and their order, may be quite different, or they may vanish.", "r²SCAN puts the filled 5f levels of uranium too high and the empty ones too low, so the real gap may be much wider than r²SCAN's.", "The ground state's two gaps alone don't show whether spin–orbit coupling has inverted the bands.", "With spin–orbit coupling a gap in r²SCAN+rVV10 is usually too narrow, unless the bands are inverted, so it needn't be nearer the real one than the gap without.", "r²SCAN+rVV10 can choose the wrong magnetic order, or give one to a crystal that really has none."], "caution": "Some of these results are doubtful; see the notes after them.", "values": {"neel_temperature_K": null}, "structure": {"cell": {"a": 6.936, "c": 18.153}, "sites": [["Ag", "3a", 0, 0, 0], ["Bi", "3a", 0, 0, 0.208], ["Bi", "3a", 0, 0, 0.7168], ["U", "3a", 0, 0, 0.5187], ["S", "9b", 0.0076, 0.6287, 0.7762], ["S", "9b", 0.0166, 0.3035, 0.6103]], "relaxed_in": "r²SCAN+rVV10", "starting_structure": "a calculated one from the Alexandria database"}, "ground_state": {"method": "r²SCAN+rVV10", "program": "dft", "energy_above_hull_meV_per_atom": 48, "magnetic_order": "antiferromagnetic"}, "notes_on_the_results": {"notes": ["The fit is too poor for any of the figures below to be given as a value. Such a misfit comes from couplings of more than two spins, from orbitals that are filled differently in different orders, or from longer couplings than could be fitted.", "They are fitted to E = −Σ J e·e over pairs of unit vectors, so a positive J favours parallel spins. There are 2 couplings, out to 7.3 Å, which take in those of longer bonds. Of the couplings, 1 is too small to tell from none, and taken as none. The fit misses the energies by 0.13 meV per spin, where those energies span 0.78 meV per spin. The spins are U 1.0 μB, by the orders' net moments. Spin–orbit coupling is left out, and the functional describes the f moments of U badly, so what follows may be far from the truth.", "The chief couplings in meV, each with the first atom's number of such neighbours and how their spins lie: U–U −0.09 (6 at 7.26 Å, opposed).", "All of one atom's couplings add up to: U +0.55 meV. In such a sum each counts as positive where it favours this order. In the model, parallel spins lie 0.55 meV per spin above this order, with the structure held.", "In the model this order is stable against every small turn, so no spiral, canting or other order lies lower.", "In a classical Monte Carlo (UppASD) it orders at 1.5 K, against 2.1 K in mean field. The Curie–Weiss temperature is −2.1 K for these classical spins.", "Magnons, by UppASD's linear spin-wave theory without anisotropy: their band is 1.1 meV wide, and long waves travel at 1.0 km/s in the fastest direction and 0.47 in the slowest."]}, "run_times": {"this_property": ["r²SCAN+rVV10 single point, 10 runs (spin-polarised): from 9 s (20 atoms, 25 k-points) to 94 s (40 atoms, 12 k-points) on 16 vCPUs (Intel Xeon), summing to 5.3 min.", "UppASD, classical Heisenberg Monte Carlo temperature scan with the model's ground state and spin waves (2 spins and 6 couplings per cell, supercells of some thousands of spins): 20 s on 16 vCPUs (AMD EPYC).", "Together these used 91 vCPU-minutes."]}}